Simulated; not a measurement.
{"formula": "Sn4SeS3", "space_group": "Pm", "property": "electronic permittivity and Born charges", "method": {"name": "HSE06 perturbation theory, with the ions held, on the structure from r²SCAN+rVV10", "program": "dft", "known_error": "In our tests of HSE06 on 19 crystals without moments, the electronic permittivity was typically 2% from the measured one, and at worst 35% too low."}, "notes": ["The indices and the reflectance, at normal incidence, hold well below the gap and above the vibrations, and the polarisability is by Clausius and Mossotti's relation. A single permittivity is a mean over directions, and the single index and the reflectance follow from the mean electronic permittivity. The principal indices are listed lowest first, and the birefringence is their spread.", "Tensors have x along a and y in the plane of a and b, and a Born tensor is that of the atom at its site's listed position, with a row for each direction of the field. An element's sites are numbered in the structure's order.", "The structure's stability wasn't tested in HSE06.", "The values leave out spin–orbit coupling."], "caution": "Some of these results are doubtful; see the notes after them.", "values": {"electronic_permittivity": 12.6, "refractive_index": 3.55, "principal_refractive_indices": [3.426, 3.546, 3.675], "birefringence": 0.249, "reflectance_below_the_gap": 0.314, "electronic_polarisability_Å3_per_formula_unit": 38.3, "electronic_permittivity_tensor": [[11.7, 0, 0], [0, 13.5, 0], [0, 0, 12.6]], "born_charges_e": [{"site": "Sn1", "mean": 3.47, "tensor": [[2.87, 0, -0.79], [0, 3.76, 0], [0.07, 0, 3.79]]}, {"site": "Sn2", "mean": 3.57, "tensor": [[2.95, 0, 0.8], [0, 3.68, 0], [-0.1, 0, 4.07]]}, {"site": "Sn3", "mean": 3.67, "tensor": [[3.84, 0, 0.49], [0, 4.03, 0], [-0.25, 0, 3.13]]}, {"site": "Sn4", "mean": 3.5, "tensor": [[3.02, 0, -0.74], [0, 3.69, 0], [0.18, 0, 3.78]]}, {"site": "Se", "mean": -3.61, "tensor": [[-3.61, 0, 0.74], [0, -3.76, 0], [0.68, 0, -3.44]]}, {"site": "S1", "mean": -3.61, "tensor": [[-3.05, 0, -0.68], [0, -3.76, 0], [-0.83, 0, -4.02]]}, {"site": "S2", "mean": -3.5, "tensor": [[-3.02, 0, -0.56], [0, -3.93, 0], [-0.75, 0, -3.54]]}, {"site": "S3", "mean": -3.49, "tensor": [[-3.0, 0, 0.73], [0, -3.72, 0], [1.0, 0, -3.77]]}]}, "structure": {"cell": {"a": 4.498, "b": 3.996, "c": 11.243, "beta": 90.02}, "sites": [["Sn", "1a", 0, 0, 0], ["Sn", "1a", 0.2268, 0, 0.5114], ["Sn", "1b", 0.4645, 0.5, 0.2675], ["Sn", "1b", 0.7296, 0.5, 0.7713], ["Se", "1a", 0.8785, 0, 0.2418], ["S", "1a", 0.3499, 0, 0.7413], ["S", "1b", 0.3758, 0.5, 0.0357], ["S", "1b", 0.8476, 0.5, 0.543]], "relaxed_in": "r²SCAN+rVV10", "starting_structure": "a calculated one from the Open Quantum Materials Database"}, "ground_state": {"method": "r²SCAN+rVV10", "program": "dft", "energy_above_hull_meV_per_atom": 4, "magnetic_order": "none"}, "notes_on_the_results": {"notes": ["Those differ slightly, which adds to the error of any difference between the runs, and can by itself fail a check.", "The field's first k-mesh was too coarse, so HSE06's response is from a finer one.", "Light that passes straight through the layers has indices of 3.426 and 3.675, which differ by 0.249.", "Where the gap without exact exchange is narrow or closed, as it is here, HSE06's electronic permittivity can be far off.", "The remaining notes are on the crystal's structure and ground state.", "At its size, the gap in r²SCAN+rVV10 is typically 20 to 40% too narrow, by our tests, and can be under half the real one."]}, "run_times": {"this_property": ["HSE06 single point (8 atoms, 40 k-points): 20 s on 16 vCPUs (AMD EPYC).", "HSE06 DFPT permittivity and Born charges with their ground state (8 atoms, 40 k-points): 13 min on 16 vCPUs (Intel Xeon).", "r²SCAN DFPT permittivity and Born charges with their ground state (8 atoms, 40 k-points): 38 s on 16 vCPUs (AMD EPYC).", "r²SCAN DFPT permittivity and Born charges with their ground state (8 atoms, 100 k-points, 440-point k-mesh for the density and further k-points of its own for the field's response): 1.9 min on 16 vCPUs (AMD EPYC).", "HSE06 DFPT permittivity and Born charges with their ground state (8 atoms, 168 k-points, further k-points of its own for the field's response): 6.2 min on 32 vCPUs (AMD EPYC).", "Together these used 7.4 vCPU-hours."]}}